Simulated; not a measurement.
{"formula": "BaCa2Y6O12", "space_group": "P-6", "property": "phonon spectrum", "method": {"name": "harmonic phonons by finite displacements in r²SCAN", "program": "The DFT code for the forces and phonopy 4.13 for the interpolation, with our own scripts for the force constants and sums", "known_error": "In our tests of r²SCAN on insulators without moments, the highest optical frequency at Γ, without any longitudinal shift, was typically 1.3% from the measured one (91 crystals) and the entropy at 298 K 1.2% (62), with nine in ten within about 6 and 4%, but one soft polar mode was 30% too low."}, "notes": ["The force constants are from frozen waves at 6 distinct wavevectors, on a superlattice that is at least 13 Å across.", "The LO–TO splitting is from Born charges and ε∞ found by perturbation theory with r²SCAN.", "The optical frequencies at Γ are without the shift of the longitudinal modes.", "The sums over the modes are given whether or not the crystal survives to each temperature, and leave out anharmonicity and thermal expansion.", "An instability between the calculated wavevectors could be missed, as could a weak one to a uniform strain.", "The Debye temperature is that of a Debye spectrum with the same mean frequency, and can lie far from the usual one, which rests on the sound waves.", "The dispersion's lines are in the reciprocal axes of the conventional cell, and run from Γ up to the wave that doubles the primitive cell. A point with * is interpolated, which is least sure for the lowest branches, and can make a real mode imaginary. At ζ = 0 the longitudinal modes have their shift for that direction.", "The remaining notes are on the crystal's structure and ground state.", "The gap in r²SCAN is typically 20 to 30% too narrow, by our tests."], "values": {"has_imaginary_modes": false, "highest_frequency_cm-1": 635, "optical_frequencies_at_gamma_cm-1": [44, 86, 86, 96, 98, 98, 110, 111, 112, 112, 116, 116, 117, 134, 134, 138, 165, 165, 173, 212, 222, 233, 233, 243, 243, 253, 259, 259, 286, 286, 289, 289, 295, 295, 304, 304, 306, 325, 347, 347, 354, 360, 362, 362, 392, 422, 422, 428, 428, 429, 433, 433, 474, 491, 505, 557, 557, 596, 620, 620], "highest_longitudinal_frequency_at_gamma_cm-1": 633, "frequencies_at_zone_boundary_cm-1": {"M": [39, 58, 59, 64, 70, 76, 89, 92, 98, 102, 110, 114, 116, 118, 127, 131, 131, 138, 147, 172, 177, 183, 196, 203, 222, 227, 228, 253, 255, 256, 258, 264, 277, 295, 299, 300, 303, 304, 317, 339, 347, 355, 360, 361, 362, 365, 385, 403, 417, 425, 428, 428, 429, 433, 467, 492, 500, 552, 555, 582, 597, 618, 635], "L": [63, 65, 108, 114, 115, 125, 136, 144, 145, 154, 162, 166, 167, 173, 179, 180, 185, 185, 186, 207, 213, 228, 237, 241, 242, 243, 246, 270, 275, 277, 280, 282, 289, 302, 309, 312, 316, 332, 345, 350, 363, 363, 364, 367, 376, 393, 400, 409, 409, 424, 426, 431, 435, 436, 450, 452, 458, 540, 542, 544, 547, 550, 556], "A": [64, 64, 112, 112, 115, 115, 139, 141, 143, 153, 164, 168, 168, 172, 172, 182, 182, 186, 186, 209, 212, 238, 239, 239, 240, 240, 250, 274, 274, 278, 283, 283, 285, 305, 305, 313, 313, 330, 347, 347, 354, 359, 359, 379, 392, 397, 397, 398, 398, 428, 429, 429, 435, 439, 439, 460, 462, 543, 545, 545, 546, 551, 551]}, "dispersion_cm-1": {"(ζ, 0, 0)": {"ζ = 0": [0, 0, 0, 44, 86, 86, 96, 98, 98, 110, 111, 112, 112, 116, 117, 131, 134, 138, 143, 165, 170, 173, 212, 222, 233, 234, 243, 248, 253, 259, 259, 286, 288, 289, 295, 295, 297, 304, 306, 325, 346, 347, 354, 360, 362, 362, 391, 394, 422, 428, 428, 429, 429, 433, 474, 491, 505, 547, 557, 583, 596, 620, 633], "ζ = 1/4*": [29, 33, 46, 57, 78, 86, 88, 93, 96, 98, 110, 115, 116, 120, 125, 132, 136, 136, 142, 164, 177, 187, 199, 208, 220, 231, 245, 253, 254, 258, 259, 267, 279, 295, 296, 299, 304, 305, 311, 332, 346, 350, 360, 361, 362, 362, 385, 401, 420, 428, 428, 429, 429, 432, 471, 491, 503, 549, 556, 583, 596, 619, 634], "ζ = 1/2": [39, 58, 59, 64, 70, 76, 89, 92, 98, 102, 110, 114, 116, 118, 127, 131, 131, 138, 147, 172, 177, 183, 196, 203, 222, 227, 228, 253, 255, 256, 258, 264, 277, 295, 299, 300, 303, 304, 317, 339, 347, 355, 360, 361, 362, 365, 385, 403, 417, 425, 428, 428, 429, 433, 467, 492, 500, 552, 555, 582, 597, 618, 635]}, "(ζ, ζ, 0)": {"ζ = 0": [0, 0, 0, 44, 86, 86, 96, 98, 98, 110, 111, 112, 112, 116, 117, 131, 134, 138, 143, 165, 170, 173, 212, 222, 233, 234, 243, 248, 253, 259, 259, 286, 288, 289, 295, 295, 297, 304, 306, 325, 346, 347, 354, 360, 362, 362, 391, 394, 422, 428, 428, 429, 429, 433, 474, 491, 505, 547, 557, 583, 596, 620, 633], "ζ = 1/3*": [39, 54, 65, 66, 67, 71, 82, 91, 100, 109, 112, 121, 122, 126, 128, 129, 130, 143, 143, 150, 180, 185, 192, 200, 230, 232, 241, 247, 249, 255, 256, 258, 268, 295, 300, 302, 303, 314, 315, 342, 348, 354, 360, 361, 361, 370, 383, 403, 416, 423, 428, 428, 429, 433, 467, 492, 500, 553, 555, 580, 599, 618, 635], "ζ = 1/2": [39, 58, 59, 64, 70, 76, 89, 92, 98, 102, 110, 114, 116, 118, 127, 131, 131, 138, 147, 172, 177, 183, 196, 203, 222, 227, 228, 253, 255, 256, 258, 264, 277, 295, 299, 300, 303, 304, 317, 339, 347, 355, 360, 361, 362, 365, 385, 403, 417, 425, 428, 428, 429, 433, 467, 492, 500, 552, 555, 582, 597, 618, 635]}, "(0, 0, ζ)": {"ζ = 0": [0, 0, 0, 46, 86, 86, 97, 98, 98, 110, 112, 112, 114, 116, 116, 117, 134, 134, 138, 165, 165, 173, 212, 222, 233, 233, 243, 243, 259, 259, 286, 286, 289, 289, 295, 295, 304, 304, 305, 325, 346, 347, 347, 354, 362, 362, 391, 411, 422, 422, 428, 428, 433, 433, 474, 491, 505, 557, 557, 593, 596, 620, 620], "ζ = 1/4": [62, 62, 89, 89, 106, 112, 124, 124, 130, 130, 133, 150, 150, 153, 172, 176, 185, 185, 185, 202, 205, 205, 212, 229, 231, 231, 239, 239, 247, 247, 268, 268, 295, 295, 301, 309, 309, 330, 334, 342, 342, 350, 350, 353, 377, 377, 406, 406, 407, 425, 425, 438, 444, 444, 451, 457, 480, 552, 552, 568, 579, 585, 585], "ζ = 1/2": [64, 64, 112, 112, 115, 115, 139, 141, 143, 153, 164, 168, 168, 172, 172, 182, 182, 186, 186, 209, 212, 238, 239, 239, 240, 240, 250, 274, 274, 278, 283, 283, 285, 305, 305, 313, 313, 330, 347, 347, 354, 359, 359, 379, 392, 397, 397, 398, 398, 428, 429, 429, 435, 439, 439, 460, 462, 543, 545, 545, 546, 551, 551]}}, "density_of_states": {"bin_width_cm-1": 40, "percent_of_modes": [0, 4, 8, 11, 10, 8, 10, 9, 9, 7, 9, 5, 1, 5, 3, 1]}, "mean_frequency_cm-1": 291, "mean_frequency_by_element_cm-1": {"Ba": 95, "Ca": 198, "Y": 196, "O": 370}, "debye_temperature_of_the_mean_frequency_K": 558, "widest_gap_cm-1": 35, "branch_groups": [{"branches": 57, "range_cm-1": [0, 505], "kinetic_energy_percent": {"O": 53, "Y": 31, "Ca": 10}}, {"branches": 6, "range_cm-1": [540, 635], "kinetic_energy_percent": {"O": 94}}], "zero_point_energy_meV_per_atom": 54.1, "vibrational_free_energy_meV_per_atom": {"50 K": 54, "100 K": 52, "200 K": 41, "298 K": 22, "600 K": -75, "1000 K": -261}, "vibrational_entropy_J_per_K_mol_atoms": {"50 K": 1.4, "100 K": 5.6, "200 K": 14.9, "298 K": 22.5, "600 K": 38.2, "1000 K": 50.6}, "isochoric_heat_capacity_J_per_K_mol_atoms": {"50 K": 3.3, "100 K": 9.3, "200 K": 17.3, "298 K": 20.8, "600 K": 23.7, "1000 K": 24.5}, "isochoric_specific_heat_at_298_K_J_per_g_K": 0.462, "mean_on_site_force_constant_N_per_m": {"Ba": 95, "Ca": 108, "Y": 250, "O": 144}, "rms_displacement_along_one_axis_at_298_K_Å": {"Ba": 0.097, "Ca": 0.089, "Y": 0.066, "O": 0.085}, "rms_displacement_along_one_axis_at_0_K_Å": {"Ba": 0.039, "Ca": 0.05, "Y": 0.035, "O": 0.058}, "rms_displacement_by_axis_at_298_K_Å": {"Ba": {"c": 0.095, "perpendicular to c": 0.098}, "Ca": {"c": 0.091, "perpendicular to c": 0.089}, "Y": {"c": 0.061, "perpendicular to c": 0.069}, "O": {"c": 0.077, "perpendicular to c": 0.089}}}, "structure": {"cell": {"a": 10.207, "c": 3.379}, "sites": [["Ba", "1a", 0, 0, 0], ["Ca", "1c", "1/3", "2/3", 0], ["Ca", "1f", "2/3", "1/3", 0.5], ["Y", "3j", 0.0008, 0.3481, 0], ["Y", "3k", 0.3471, 0.3467, 0.5], ["O", "3j", 0.1125, 0.8051, 0], ["O", "3j", 0.5288, 0.3922, 0], ["O", "3k", 0.1315, 0.5261, 0.5], ["O", "3k", 0.2777, 0.0985, 0.5]], "relaxed_in": "r²SCAN", "starting_structure": "a calculated one from the Materials Project"}, "ground_state": {"method": "r²SCAN", "program": "dft", "energy_above_hull_meV_per_atom": 39, "magnetic_order": "none"}, "notes_on_the_results": {"notes": ["The zone's boundary is listed only where a wave doubles the cell. The softest mode there has 96% of its kinetic energy on Ba, and moves the atoms mostly along c. Ba moves furthest."]}, "run_times": {"this_property": ["r²SCAN single point (21 atoms, 96 k-points): 31 s on 4 vCPUs (AMD EPYC).", "r²SCAN single point, 158 runs: from 11 s (21 atoms, 96 k-points) to 2.8 min (84 atoms, 24 k-points) on 16 vCPUs, summing to 2.1 h.", "r²SCAN DFPT permittivity and Born charges with their ground state (21 atoms, 63 k-points, further k-points of its own for the field's response): 60 s on 4 vCPUs (Intel Xeon 6975P-C).", "phonopy, phonon spectrum and thermal properties from given force constants (21 atoms): 7 s on 4 vCPUs (AMD EPYC).", "phonopy, phonon density of states from given force constants (21 atoms): 4 s on 4 vCPUs (AMD EPYC).", "phonopy, phonon dispersion from given force constants (21 atoms): 3 s on 4 vCPUs (AMD EPYC).", "Together these used 34 vCPU-hours."]}}